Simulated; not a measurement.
{"formula": "Sc2AuAl", "space_group": "P4/mmm", "property": "plasma frequency and Fermi velocity", "method": {"name": "r²SCAN", "program": "The DFT code and BoltzTraP2 26.3.1", "known_error": "In our tests on 28 metals, its plasma frequencies missed the measured ones by 13% in the median and were mostly too high, most of all in the magnets Fe and FeSn, at 1.7 and 2.6 times the measured."}, "notes": ["BoltzTraP2 interpolated the bands from 245 irreducible k-points. The sums over the Fermi surface are at 300 K, without spin–orbit coupling. The plasma frequency is Drude's, unscreened. All electrons are taken to have one mean free path λ, which isn't calculated. Correlations that make electrons heavier are left out."], "values": {"plasma_frequency_eV": 3.85, "rms_fermi_velocity_1e5_m_per_s": 4.6, "resistivity_times_mean_free_path_1e-16_ohm_m2": 16.6, "lowest_plasma_frequency_eV": 3.6, "highest_plasma_frequency_eV": 4.31, "resistivity_times_mean_free_path_along_best_axis_1e-16_ohm_m2": 12.7, "resistivity_times_mean_free_path_along_worst_axis_1e-16_ohm_m2": 19.5}, "structure": {"cell": {"a": 4.554, "c": 3.726}, "sites": [["Sc", "2e", 0, 0.5, 0.5], ["Au", "1a", 0, 0, 0], ["Al", "1c", 0.5, 0.5, 0]], "relaxed_in": "r²SCAN", "starting_structure": "a calculated one from the Alexandria database"}, "ground_state": {"method": "r²SCAN", "program": "dft", "energy_above_hull_meV_per_atom": 60, "magnetic_order": "none"}, "notes_on_the_results": {"notes": ["The plasma frequency is 3.60 eV in the ab plane and 4.31 along c, with a root mean square of 3.85. On their own k-mesh, these sums have 0.52 states per eV and atom at the Fermi level.", "The resistivity times λ is 19.5 × 10⁻¹⁶ Ω m² in the ab plane and 12.7 along c, with a harmonic mean of 16.6."]}, "run_times": {"this_property": ["r²SCAN single point with band energies, 3 runs (4 atoms, 588 k-points): from 8 s (bands at 100 k-points) to 10 s (bands at 245 k-points) on 4 vCPUs, summing to 27 s.", "BoltzTraP2, band interpolation and Boltzmann transport, 2 runs (4 atoms, 5 bands): 5 s (245 irreducible k-points) and 8 s (100 irreducible k-points) on 4 vCPUs (AMD EPYC).", "Together these used 2.7 vCPU-minutes."]}}